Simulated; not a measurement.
{"formula": "BaMnP2O7", "space_group": "P-1", "property": "magnetic ordering temperature, exchange couplings and magnons", "method": {"name": "r²SCAN+U (U = 1.7 eV on Mn) fit to collinear orders' energies, with a classical Monte Carlo", "program": "The DFT code and UppASD 6.0.2", "known_error": "On oxides and fluorides with a U it was mostly too low, and came within a quarter of the measured ordering temperature for 7 of 9 in our first test but only 1 of 11 in a second, where it gave 0.1 to 2 times the measured one, and it was far too high for a ferromagnetic iodide."}, "notes": ["The couplings are from the energies of collinear orders, with the relaxed crystal held. 18 runs were made, in cells of up to 44 atoms. The k-meshes have 16 to 36 points.", "The magnons are from linear spin-wave theory without anisotropy.", "The Curie–Weiss temperature is much rougher than an ordering temperature, and can have the wrong sign where couplings compete.", "A coupling's neighbours are the number of such pairs that an atom of its first site has, on average.", "With the same couplings, quantum spins S would have mean-field and Curie–Weiss temperatures (S + 1)/S times as large as these classical ones.", "With a U the couplings and magnons may still be too strong. Classical spins order too low, which can hide that in the temperature.", "The remaining notes are on the crystal's structure and ground state.", "In our tests on oxides of divalent Mn or Ni, the gap in r²SCAN with a U was mostly too narrow, by up to 1.8 eV.", "r²SCAN+U can choose the wrong magnetic order, or give one to a crystal that really has none."], "caution": "Some of these results are doubtful; see the notes after them.", "values": {"neel_temperature_K": null, "mean_field_temperature_K": 11, "curie_weiss_temperature_K": -11, "model_keeps_the_order": true, "magnon_bandwidth_meV": 1.2, "fastest_magnon_speed_km_per_s": 0.92, "slowest_magnon_speed_km_per_s": 0.1, "mean_spins_with_what_they_induce_μB": {"Mn": 5.0}, "chief_couplings": [{"pair": "Mn–Mn", "distance_Å": 3.38, "neighbours": 1, "spins": "opposed", "J_meV": -0.14}, {"pair": "Mn–Mn", "distance_Å": 4.21, "neighbours": 1, "spins": "parallel", "J_meV": 0.11}, {"pair": "Mn–Mn", "distance_Å": 5.48, "neighbours": 2, "spins": "opposed", "J_meV": -1.3}, {"pair": "Mn–Mn", "distance_Å": 5.93, "neighbours": 1, "spins": "parallel", "J_meV": -0.12}, {"pair": "Mn–Mn", "distance_Å": 6.04, "neighbours": 1, "spins": "opposed", "J_meV": -0.15}, {"pair": "Mn–Mn", "distance_Å": 6.82, "neighbours": 1, "spins": "opposed", "J_meV": -0.02}]}, "structure": {"cell": {"a": 5.475, "b": 7.21, "c": 7.609, "alpha": 102.42, "beta": 90.58, "gamma": 93.63}, "sites": [["Ba", "2i", 0.2224, 0.2712, 0.4342], ["Mn", "2i", 0.2057, 0.1224, 0.8971], ["P", "2i", 0.2856, 0.6766, 0.9025], ["P", "2i", 0.2871, 0.7681, 0.2929], ["O", "2i", 0.0656, 0.8899, 0.3059], ["O", "2i", 0.0944, 0.8268, 0.9013], ["O", "2i", 0.2274, 0.4945, 0.7692], ["O", "2i", 0.2667, 0.6245, 0.0988], ["O", "2i", 0.2797, 0.6483, 0.4333], ["O", "2i", 0.4577, 0.2304, 0.1074], ["O", "2i", 0.4742, 0.1089, 0.698]], "relaxed_in": "r²SCAN+U (U = 1.7 eV on Mn)", "starting_structure": "a calculated one from the Materials Project"}, "ground_state": {"method": "r²SCAN+U", "program": "dft", "energy_above_hull_meV_per_atom": 0, "magnetic_order": "antiferromagnetic"}, "notes_on_the_results": {"notes": ["They are fitted to E = −Σ J e·e over pairs of unit vectors, so a positive J favours parallel spins. There are 7 couplings, out to 6.8 Å, which take in those of longer bonds. Of the couplings, 1 is too small to tell from none, and taken as none. The fit misses the energies by 0.01 meV per spin, where those energies span 2.9 meV per spin.", "All of one atom's couplings add up to: Mn +2.91 meV. In such a sum each counts as positive where it favours this order. In the model, parallel spins lie 2.9 meV per spin above this order, with the structure held.", "In the model this order is stable against every small turn, so no spiral, canting or other order lies lower.", "In a classical Monte Carlo (UppASD) it orders at 3.2 K, against 11 K in mean field. In two directions or three the order has next to no stiffness against a slow twist, since its couplings are weak there, or cancel. The Monte Carlo's figure then rests on what little holds the order together, and on the shape of the sample that was simulated, so it isn't given as a value. Whether and where the real crystal orders would also depend on quantum fluctuations and on the anisotropy, which is left out."]}, "run_times": {"this_property": ["r²SCAN+U single point, 18 runs (spin-polarised): from 9 s (22 atoms, 36 k-points) to 25 s (44 atoms, 24 k-points) on 16 vCPUs (AMD EPYC), summing to 5.5 min.", "UppASD, classical Heisenberg Monte Carlo temperature scan with the model's ground state and spin waves (4 spins and 14 couplings per cell, supercells of some thousands of spins): 24 s on 16 vCPUs (AMD EPYC).", "Together these used 94 vCPU-minutes."]}}